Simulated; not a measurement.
{"formula": "RbLiVCl6", "space_group": "P312", "property": "band gap", "method": {"name": "HSE06, without phonons or spin–orbit coupling", "program": "dft", "known_error": "In our tests on 44 magnetic insulators of 3d metals, HSE06 missed the measured gap, mostly an edge of absorption, by 0.7 eV on average, and was usually too wide."}, "notes": ["HSE06's band edges were sought on its k-mesh, at points where the ground state's bands lie at or near their edges, and where its own levels pointed to a narrower gap. So a place that symmetry doesn't fix is usually taken from those bands, and is only rough.", "HSE06 can hold up moments and open a false gap in a compound that is really a metal, as many with one d electron or a mixed valence are.", "Coordinates of k are in the reciprocal axes of the conventional cell.", "The remaining notes are on the crystal's structure and ground state.", "r²SCAN+U+rVV10 can choose the wrong magnetic order, or give one to a crystal that really has none.", "A U can give moments to a compound with one d electron that really has none, as it does the metal SrVO₃, and VO₂, whose ions really pair."], "caution": "The crystal's structure or ground state is in some doubt; see the notes after the results.", "structure": {"cell": {"a": 6.311, "c": 7.151}, "sites": [["Rb", "1a", 0, 0, 0], ["Li", "1d", "1/3", "2/3", 0.5], ["V", "1f", "2/3", "1/3", 0.5], ["Cl", "6l", 0.3809, 0.0218, 0.6878]], "relaxed_in": "r²SCAN+U+rVV10 (U = 1 eV on V)", "starting_structure": "a calculated one from the Alexandria database"}, "values": {"band_gap_eV": 2.45, "gap_type": "direct", "valence_top_at": "near k = (0.33, 0.33, 0.39)", "conduction_bottom_at": "near k = (0.33, 0.33, 0.39)", "least_direct_gap_eV": 2.45, "sizes_of_the_largest_moments_within_atomic_spheres_μB": {"V": 0.96}}, "ground_state": {"method": "r²SCAN+U+rVV10", "program": "dft", "energy_above_hull_meV_per_atom": 54, "band_gap_eV": 1.07, "magnetic_order": "ferromagnetic", "kind_of_order_is_decided_in_this_method": false}, "notes_on_the_results": {"notes": ["Both edges belong to the majority spin.", "The remaining notes are on the crystal's structure and ground state.", "The magnetic order is undecided, since the lowest states are too close to rank with confidence.", "The gap depends on the order: in r²SCAN+U+rVV10 and on the same k-points, another state, with opposed spins and no net moment, has a gap that is 0.06 eV wider."]}, "run_times": {"this_property": ["HSE06 single point with band energies (9 atoms, 48 k-points, bands at 4 k-points, spin-polarised): 48 s on 16 vCPUs (Intel Xeon)."]}}